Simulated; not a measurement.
{"formula": "Mg4In3Sn", "space_group": "Pmma", "property": "Bader charges", "method": {"name": "r²SCAN, with Bader's analysis of the density", "program": "our DFT code", "known_error": "In our tests on over 100 crystals, our DFT code's and VASP's mean charges of an element differed by 0.01 e in the median, and by about 0.3 e at most, in perchlorates, where our DFT code's match a calculation with all the electrons."}, "notes": ["Sites are numbered by element in the order of the structure's list, and are given only where an element's atoms differ by 0.05 e or more.", "A Bader charge is not an oxidation state: in a salt it's usually smaller, and in an alloy it also counts how the atoms share the space.", "Our own script averages the atoms' charges, and gives any maximum of the density on a bond between two like atoms of a non-metal or metalloid to those atoms.", "Electrons between the atoms, as in an electride, count as an atom's unless the density has a maximum there.", "The values leave out spin–orbit coupling."], "structure": {"cell": {"a": 10.477, "b": 6.547, "c": 5.358}, "sites": [["Mg", "4g", 0, 0.249, 0], ["Mg", "4k", 0.25, 0.2496, 0.3645], ["In", "2c", 0, 0, 0.5], ["In", "2e", 0.25, 0, 0.8691], ["In", "2f", 0.25, 0.5, 0.8719], ["Sn", "2d", 0, 0.5, 0.5]], "relaxed_in": "r²SCAN", "starting_structure": "a calculated one from the Alexandria database"}, "values": {"mean_charges_e": {"Mg": 1.43, "In": -1.37, "Sn": -1.61}, "charges_of_unlike_sites_e": {"In1": -1.32, "In2": -1.44, "In3": -1.36}, "mean_basin_volumes_Å3": {"Mg": 8.2, "In": 37.0, "Sn": 40.0}}, "ground_state": {"method": "r²SCAN", "program": "our DFT code", "energy_above_hull_meV_per_atom": 61, "magnetic_order": "none"}, "run_times": {"this_property": ["Our DFT code, r²SCAN single point with Bader charges (16 atoms, 252 k-points): 18 s on 16 vCPUs (AMD EPYC)."]}}